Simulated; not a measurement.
{"formula": "CdAl4As4Se", "space_group": "R3m", "property": "Raman spectrum", "method": {"name": "harmonic modes at Γ, from force constants, Born charges and Raman tensors by perturbation theory in r²SCAN, with Placzek's formula for a powder's areas at 532 nm and 300 K, off resonance", "program": "The DFT code, with our own scripts for the modes, their symmetries and their areas", "known_error": "In our tests on 40 insulators, half of 110 measured Raman lines were met within 1.4%, and nine in ten within 7%; the line of largest area was the one that is measured strongest in 8 of 10 crystals (whose spectra we took from memory), and no efficiency was set against a measured one."}, "notes": ["Strongest means of largest area. Widths aren't calculated, and a narrow line may stand taller.", "Only a few kinds of bond are examined in naming a mode's motion, so it may also stretch others.", "Stability away from Γ wasn't calculated.", "The remaining notes are on the crystal's structure and ground state.", "The gap in r²SCAN is typically 20 to 30% too narrow, by our tests."], "caution": "Some of these results are doubtful; see the notes after them.", "values": {"lines_allowed_by_symmetry": 18, "strongest_line_cm-1": 352, "strongest_line_percent_of_area": 35, "strongest_line_efficiency_1e-9_per_cm_per_sr": 300, "total_efficiency_1e-9_per_cm_per_sr": 860, "lines": [{"frequency_cm-1": 37, "symmetry": "E", "area_percent_of_strongest": null, "kinetic_energy_and_motion": "Cd 43%, As 26%, Se 21%"}, {"frequency_cm-1": 49, "symmetry": "E", "area_percent_of_strongest": null, "kinetic_energy_and_motion": "As 72%, Al 25%"}, {"frequency_cm-1": 66, "symmetry": "E", "area_percent_of_strongest": 23, "kinetic_energy_and_motion": "As 73%, Al 25%"}, {"frequency_cm-1": 77, "symmetry": "E", "area_percent_of_strongest": 2, "kinetic_energy_and_motion": "As 75%, Al 25%"}, {"frequency_cm-1": 105, "symmetry": "A1", "area_percent_of_strongest": "<1", "kinetic_energy_and_motion": "As 52%, Cd 35%"}, {"frequency_cm-1": 116, "symmetry": "A1", "area_percent_of_strongest": 14, "kinetic_energy_and_motion": "As 58%, Se 21%, Al 21%"}, {"frequency_cm-1": 162, "symmetry": "E", "area_percent_of_strongest": 22, "kinetic_energy_and_motion": "Se 65%, Cd 34%"}, {"frequency_cm-1": 182, "symmetry": "A1", "area_percent_of_strongest": 2, "kinetic_energy_and_motion": "As 51%, Se 21%, Cd 19%"}, {"frequency_cm-1": 198, "symmetry": "A1", "area_percent_of_strongest": 19, "kinetic_energy_and_motion": "As 69%, Se 24%"}, {"frequency_cm-1": 224, "symmetry": "A1", "area_percent_of_strongest": 33, "kinetic_energy_and_motion": "As 68%, Cd 26%"}, {"frequency_cm-1": 342, "symmetry": "E", "area_percent_of_strongest": 1, "kinetic_energy_and_motion": "Al 75%, As 25%; stretches Al–As"}, {"frequency_cm-1": 345, "symmetry": "E", "area_percent_of_strongest": 1, "kinetic_energy_and_motion": "Al 74%, As 26%; stretches Al–As"}, {"frequency_cm-1": 348, "symmetry": "E", "area_percent_of_strongest": 5, "kinetic_energy_and_motion": "Al 74%, As 26%; stretches Al–As"}, {"frequency_cm-1": 352, "symmetry": "E", "area_percent_of_strongest": 100, "kinetic_energy_and_motion": "Al 74%, As 26%; stretches Al–As"}, {"frequency_cm-1": 353, "symmetry": "A1", "area_percent_of_strongest": 37, "kinetic_energy_and_motion": "Al 79%, As 20%; stretches Al–As"}, {"frequency_cm-1": 366, "symmetry": "A1", "area_percent_of_strongest": 5, "kinetic_energy_and_motion": "Al 91%; stretches Al–As"}, {"frequency_cm-1": 375, "symmetry": "A1", "area_percent_of_strongest": 8, "kinetic_energy_and_motion": "Al 82%, As 17%; stretches Al–As"}, {"frequency_cm-1": 392, "symmetry": "A1", "area_percent_of_strongest": 14, "kinetic_energy_and_motion": "Al 82%; stretches Al–Se and Al–As"}], "optical_modes_by_where_symmetry_allows_them": {"Raman and infrared": "9A1 + 9E"}, "mean_electronic_permittivity": 7.94}, "structure": {"cell": {"a": 4.05, "c": 50.354}, "sites": [["Cd", "3a", 0, 0, 0], ["Al", "3a", 0, 0, 0.1964], ["Al", "3a", 0, 0, 0.4], ["Al", "3a", 0, 0, 0.5944], ["Al", "3a", 0, 0, 0.7982], ["As", "3a", 0, 0, 0.0512], ["As", "3a", 0, 0, 0.2455], ["As", "3a", 0, 0, 0.4491], ["As", "3a", 0, 0, 0.8473], ["Se", "3a", 0, 0, 0.642]], "relaxed_in": "r²SCAN", "starting_structure": "a calculated one, made by putting other elements into a structure from the Materials Project or the Crystallography Open Database and relaxing it with the learned potential PET-OMat"}, "ground_state": {"method": "r²SCAN", "program": "dft", "energy_above_hull_meV_per_atom": 11, "magnetic_order": "none"}, "notes_on_the_results": {"notes": ["Its lines under 50 cm⁻¹ aren't counted among the strongest, in the shares or in the efficiencies. They lie close to the laser's own line, and their areas go nearly as the inverse square of an unsure frequency. As calculated, and in percent of the strongest line above 50 cm⁻¹, those areas are 26 at 37 and 8 at 49 cm⁻¹.", "A spectrum might not resolve the strongest and the line at 353.4 cm⁻¹. As one line, they would have an efficiency of 411 × 10⁻⁹ per cm and steradian, but only vibrations that symmetry makes equal count as one line here.", "With a least direct gap of only 2.07 eV in r²SCAN, the Raman strengths are rough, and in our test a gap of 1.2 eV gave ZnO the wrong strongest line. They grow fast as a gap narrows, so any error in the gap shows in them, and a laser of 2.33 eV that is near the real gap, or above it, gives other strengths, by resonance.", "Polar modes are given at their transverse frequencies, with only the Raman area that is scattered within about 15 cm⁻¹ of those. Their longitudinal and oblique waves scatter at other frequencies, up to 398 cm⁻¹, and are left out of the lines, the total and the shares."]}, "run_times": {"this_property": ["r²SCAN DFPT Γ-point phonons, permittivity and Born charges with their ground state (10 atoms, 100 k-points, 675-point k-mesh for the density and further k-points of its own for the field's response): 54 s on 16 vCPUs (AMD EPYC).", "r²SCAN DFPT Raman tensors and χ⁽²⁾ with their ground state (10 atoms, 49 k-points, 1,323-point k-mesh for the density and further k-points of its own for the field's response): 8.7 min on 16 vCPUs (AMD EPYC).", "Together these used 2.6 vCPU-hours."]}}